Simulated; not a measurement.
{"formula": "InMo6Te6", "space_group": "C2/m", "property": "relaxed structure and formation energy", "method": {"name": "r²SCAN+rVV10", "program": "dft", "known_error": "On layered crystals in our tests, it missed measured formation enthalpies by 0.08 eV per atom and volumes by 1.9% on average. Its competing phases and elements may have used any of our builds. Put on one zero, their energies agreed within 0.13 meV per atom in nine of ten, but about one magnetic run in fifty ended in another state."}, "notes": ["A learned potential took the relaxation's first steps, and DFT finished it. No distortion of lower symmetry was looked for, except any that an order of spins or orbitals brings, so the crystal may be unstable against one.", "The values with spin–orbit coupling rest on a further run, with no atom moved. All the others leave it out.", "The hull is built from a list of measured and predicted phases of these elements, in the same method. Most of those were relaxed by a learned potential and then loosely by DFT, which in a few left the potential's cell as it was.", "In our tests the cohesive energies of 22 transition metals missed by 0.4 eV per atom on average, and a compound carries its elements' errors in proportion.", "The states at the Fermi level are averaged over about 0.1 eV.", "A label such as Mo1 counts that element's sites, in the structure's order.", "The formation energy is relative to fcc In, bcc Mo and trigonal Te.", "Our list of phases has no other structure of this formula, so none was compared."], "structure": {"cell": {"a": 17.702, "b": 4.571, "c": 9.209, "beta": 111.66}, "sites": [["In", "2a", 0, 0, 0], ["Mo", "4i", 0.161, 0, 0.3987], ["Mo", "4i", 0.2786, 0, 0.6799], ["Mo", "4i", 0.3133, 0, 0.4244], ["Te", "4i", 0.1157, 0, 0.6589], ["Te", "4i", 0.1936, 0, 0.1191], ["Te", "4i", 0.4442, 0, 0.7165]], "relaxed_in": "r²SCAN+rVV10", "before_relaxation": {"source": "a guess, made by putting other elements into another crystal's structure, and relaxing or resizing it with learned potentials", "space_group": "C2/m", "cell": {"a": 18.031, "b": 4.62, "c": 9.48, "beta": 114.22}, "sites": [["In", "2a", 0, 0, 0], ["Mo", "4i", 0.1604, 0, 0.3935], ["Mo", "4i", 0.2798, 0, 0.678], ["Mo", "4i", 0.3132, 0, 0.4313], ["Te", "4i", 0.1184, 0, 0.6461], ["Te", "4i", 0.1937, 0, 0.1257], ["Te", "4i", 0.4459, 0, 0.7232]]}}, "values": {"formation_energy_eV_per_atom": -0.253, "energy_above_hull_meV_per_atom": 15, "cohesive_energy_eV_per_atom": 4.38, "band_gap_eV": 0.0, "states_at_fermi_level_per_eV_per_atom": 0.39, "unenhanced_sommerfeld_coefficient_mJ_per_K2_per_mol_of_atoms": 0.91, "density_g_per_cm3": 6.98, "volume_Å3_per_atom": 26.63, "magnetic_order": "none", "formation_energy_with_spin_orbit_eV_per_atom": -0.246, "band_gap_with_spin_orbit_eV": 0.0, "states_at_fermi_level_with_spin_orbit_per_eV_per_atom": 0.39, "dimensions_of_bonding": 2, "is_polar": false, "nearest_neighbours_Å": {"Mo–Mo": 2.62, "Mo–Te": 2.79, "In–Te": 3.19}, "neighbours": {"In": "6 Te (2 at 3.19 and 4 at 3.33 Å) [InTe₆ octahedron, angles 76 to 104°]", "Mo1, Mo2 and Mo3": "6 Mo at 2.62 to 2.76 Å and 4 Te at 2.79 to 2.89 Å", "Te1": "4 Mo (1 at 2.79, 1 at 2.82 and 2 at 2.85 Å)", "Te2": "4 Mo (1 at 2.83, 1 at 2.84 and 2 at 2.87 Å) and 1 In at 3.19 Å", "Te3": "4 Mo (1 at 2.82, 1 at 2.83 and 2 at 2.89 Å) and 2 In at 3.33 Å"}, "shortest_distances_of_other_pairs_Å": {"In–Mo": 3.73}, "lowest_mixture_of_other_formulas": [{"formula": "InMo3Te3", "space_group": "P6_3/m", "share_of_atoms": 0.538, "formation_energy_eV_per_atom": -0.28, "structure_is_from": "the Materials Project"}, {"formula": "Mo3Te4", "space_group": "R-3", "share_of_atoms": 0.404, "formation_energy_eV_per_atom": -0.291, "structure_is_from": "the Materials Project"}, {"formula": "Mo", "share_of_atoms": 0.058}], "energy_above_that_mixture_meV_per_atom": 15}, "notes_on_the_results": {"notes": ["Through its 6 Te, In shares faces with 2 Mo, edges with 2 In and 4 Mo, and corners with 10 Mo. Through its 4 Te, Mo1 shares a face with 1 In, edges with 4 Mo, and corners with 2 In and 4 Mo (Mo–Te–Mo 55 to 104°). Through its 4 Te, Mo2 shares edges with 2 In and 4 Mo, and corners with 4 Mo (Mo–Te–Mo 56 to 106°). Through its 4 Te, Mo3 shares edges with 4 Mo, and corners with 3 In and 4 Mo (Mo–Te–Mo 55 to 107°).", "The strongest bonds, judged by their lengths, form layers, and the shortest contact between those is Te–Te at 3.94 Å.", "No lower state came from starting with parallel spins."]}, "run_times": {"relaxation_and_ground_state": ["The learned potential PET-MAD, first guess at the structure, which DFT may not use (13 atoms): 13 s on 4 vCPUs (Intel Xeon).", "r²SCAN+rVV10 single point (13 atoms, 36 k-points, spin-polarised): 26 s on 4 vCPUs (AMD EPYC).", "r²SCAN+rVV10 single point, 3 runs (13 atoms, 108 k-points, light settings): from 9 s to 14 s (spin-polarised) on 16 vCPUs (AMD EPYC), summing to 35 s.", "r²SCAN+rVV10 relaxation, 2 runs (13 atoms): 27 s (108 k-points, 7 steps) and 29 s (288 k-points, 5 steps) on 16 vCPUs (AMD EPYC).", "r²SCAN+rVV10 single point with band energies (13 atoms, 144 k-points, bands at 204 k-points): 30 s on 16 vCPUs (AMD EPYC).", "r²SCAN+rVV10 single point with density of states (13 atoms, 80 k-points, 640-point k-mesh for the density of states): 22 s on 16 vCPUs (AMD EPYC).", "r²SCAN+rVV10+SOC single point with density of states (13 atoms, 80 k-points, 640-point k-mesh for the density of states): 65 s on 16 vCPUs (AMD EPYC).", "Together these used 58 vCPU-minutes."]}}